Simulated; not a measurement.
{"formula": "Ru2TaGe", "space_group": "I4/mmm", "property": "magnetic ground state among collinear orders", "method": {"name": "r²SCAN", "program": "dft", "known_error": "On metals with no moment on V to Ni or in an f shell in our tests, it told rightly whether a magnet has a net moment or is an antiferromagnet in 4 of 7, gave moments to 7 of 18 that have no magnetic order, and made weak magnets' moments several times too large. Its competing phases and elements may have used one too. Put on one zero, their energies agreed within 0.13 meV per atom in nine of ten, but about one magnetic run in fifty ended in another state."}, "notes": ["The moments are spins alone, and a site's is that within a sphere whose radius is about 0.4 of its atom's shortest bond.", "The values with spin–orbit coupling rest on a further run, with no atom moved and the spins started along c. All the others leave it out.", "The polarisation is averaged over about 0.1 eV.", "The magnetic orders were compared without spin–orbit coupling, which is strong on Ru, and can change which is lowest.", "r²SCAN can give a metal moments that are too large, or that the real one lacks, and can choose the wrong order."], "caution": "Some of these results are doubtful; see the notes after them.", "values": {"magnetic_order": "ferromagnetic", "kind_of_order_is_decided_in_this_method": false, "net_moment_μB_per_formula_unit": 0.92, "magnetisation_T": 0.18, "site_moments_μB": {"Ru": 0.45}, "spin_polarisation_at_fermi_level_percent": 84, "with_spin_orbit": {"sizes_of_spin_moments_μB": {"Ru": 0.45}, "net_spin_moment_μB_per_formula_unit": 0.92}, "without_it_on_the_same_k_points": {"sizes_of_spin_moments_μB": {"Ru": 0.45}, "net_spin_moment_μB_per_formula_unit": 0.93}, "list_of_orders": [{"order": "parallel spins", "energy_meV_per_magnetic_atom": 0}, {"order": "spins opposed in 1/6 of the Ru–Ru pairs at 3.09 Å", "energy_meV_per_magnetic_atom": 10.5}, {"order": "spins opposed in 1/3 of the Ru–Ru pairs at 3.09 Å", "energy_meV_per_magnetic_atom": 12.3}, {"order": "spins opposed in 2/3 of the Ru–Ru pairs at 3.09 Å (0.3 μB on Ru)", "energy_meV_per_magnetic_atom": 26}]}, "structure": {"cell": {"a": 4.445, "c": 5.963}, "sites": [["Ru", "4d", 0, 0.5, 0.25], ["Ta", "2a", 0, 0, 0], ["Ge", "2b", 0, 0, 0.5]], "relaxed_in": "r²SCAN", "starting_structure": "a calculated one from the Materials Project"}, "ground_state": {"method": "r²SCAN", "program": "dft", "energy_above_hull_meV_per_atom": 77}, "notes_on_the_results": {"notes": ["By their coarse meshes of k-points, the list's energies can be several meV off.", "The crystal's relaxation began in space group Fm-3m with 4 atoms in the primitive cell, and didn't keep that symmetry.", "Another structure of this formula, one from OQMD in space group I4/mmm too, with much the same sites, lies 44 meV per atom below the crystal.", "The magnetic order is undecided, since the lowest states are too close to rank with confidence. One of them has opposed spins and no net moment, and the values are for another.", "This is the lowest state found from eight collinear starts. The list's distances and energies, per Ru, are from rougher runs with fewer k-points, on the structure to which parallel spins first relaxed. With the two compared states relaxed and with the full k-points, the best other state (spins opposed in 1/3 of the pairs at 3.09 Å) lies 0.1 meV per Ru higher. The list leaves out further states, from +40 up.", "Parallel spins gain 19.2 meV per Ru by a distortion that changes the crystal's symmetry, to which an opposed order led, and the comparison allows for that."]}}